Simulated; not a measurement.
{"formula": "La3Mg4Zn4", "space_group": "Immm", "property": "surface energy and work function", "of": {"face": "(1 2 1)", "termination": "Mg, with Zn at 0.20 Å beneath it as cut"}, "method": {"name": "r²SCAN on a slab", "program": "dft", "known_error": "In our r²SCAN tests, work functions were 0.2 eV too low on average and up to 0.7 (37 faces of 16 crystals), and five elements' mean surface energies within 21% of measurement; compounds' are untested."}, "notes": ["The surface stress is rough: in our test on one face of a metal, it went from 0.8 to 1.9 N/m with the mesh and the thickness.", "The slab is bare and stoichiometric. A learned potential (PET-OMat) chose its cut and starting positions, from which r²SCAN relaxed it. A reconstruction may have been missed, and no other thickness was tried."], "caution": "The crystal's structure or ground state is in some doubt; see the notes after the results.", "values": {"surface_energy_J_per_m2": 0.85, "work_function_eV": 3.36, "tensile_surface_stress_averaged_over_directions_N_per_m": 0.7, "outer_atoms_move_out_from_slab_middle_A": {"Mg": -0.1}}, "structure": {"cell": {"a": 4.555, "b": 7.84, "c": 14.853}, "sites": [["La", "2a", 0, 0, 0], ["La", "4j", 0.5, 0, 0.3903], ["Mg", "8l", 0, 0.3091, 0.3232], ["Zn", "4h", 0, 0.1921, 0.5], ["Zn", "4i", 0, 0, 0.2272]], "relaxed_in": "r²SCAN", "starting_structure": "a calculated one from the Alexandria database", "slab": {"atoms": 44, "thickness_A": 11.7, "surface_cell": {"a": 8.7, "b": 10.83, "gamma": 104.9}}}, "ground_state": {"method": "r²SCAN", "program": "dft", "energy_above_hull_meV_per_atom": 55, "magnetic_order": "none", "kind_of_order_is_decided_in_this_method": false}, "notes_on_the_results": {"notes": ["The cut breaks 11.0 La–Mg (3.47 to 3.78 Å), 8.8 La–Zn (3.18 to 3.32 Å), 6.6 Mg–Zn (2.81 to 2.83 Å), 4.4 Mg–Mg (2.99 to 3.28 Å) and 1.1 Zn–Zn (3.01 Å) bonds per nm², for the two new faces together.", "The remaining notes are on the crystal's structure and ground state.", "The magnetic order is undecided, since the lowest states are too close to rank with confidence."]}, "run_times": {"this_property": ["The learned potential PET-OMat, first guess at the structure, which DFT may not use (11 atoms): 12 s on 4 vCPUs (AMD EPYC).", "The learned potential PET-OMat, screening and relaxations of candidate slabs, 3 runs (at most 112 atoms): from 47 s (1 face) to 5.1 min (13 faces) on 16 vCPUs (AMD EPYC), summing to 6.9 min.", "r²SCAN relaxation in a fixed cell, 4 runs (cell with vacuum): from 87 s (22 atoms, 40 k-points, 4 steps) to 16 min (44 atoms, 24 k-points, 4 steps) on 16 vCPUs, summing to 37 min.", "r²SCAN single point, 8 runs: from 66 s (11 atoms, 805 k-points) to 6.0 min (44 atoms, 48 k-points, cell with vacuum) on 16 vCPUs, summing to 19 min.", "Together these used 17 vCPU-hours.", "These runs were for 4 cuts of its faces together."]}}